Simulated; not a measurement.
{"material": "amorphous Si₀.₉Y₀.₁O₁.₆₇N₀.₁₉ on GaN", "family": "amorphous insulators on GaN and silicon carbide", "design": {"channel": "GaN", "host": "Si", "guest": "Y", "share": 0.1, "nitrogen": 0.1}, "what": "one cell of amorphous Si₀.₉Y₀.₁O₁.₆₇N₀.₁₉", "formula": "Y4N8O66Si36", "method": "Quenched from the melt with the learned potential PET-MAD, which also gave the vibrations, and relaxed with its cell in r²SCAN (our DFT code). The gap with vibrations is from one snapshot, so its difference from the gap at rest is noisy. A gap is at Γ. It passes over one filled level for every 20 anions, and up to as many empty ones that are spread over fewer than ten atoms. The optical permittivity is from r²SCAN in VASP.", "check_against_measurements": {"summary": "Barriers for holes were compared with 18 photoemission values from three groups, mostly of simple oxides on GaN. A change of insulator within one group's values was 0.63 eV off, against 1.03 eV for predicting no change, but among the metal oxides alone it was hardly better than predicting no change. Barriers for electrons failed the same check (1.6 eV off, no better than no change), and oxynitrides, the interface's own dipole and the other properties are unchecked.", "properties": {"barrier for holes": {"bar": "missed, with an error in a change of 0.63 eV, where 0.5 was allowed and predicting no change gives 1.03", "least_change_taken_as_resolved": "0.65 eV"}}, "failed": {"barrier for electrons": "an error in a change of 1.63 eV, against a bar of 0.50 and 1.60 for predicting no change"}}, "known_limit": "Against 12 measured cases on GaN and SiC, ten of this method's conduction edges were within about 0.8 eV, as often high as low. MgO's was about 3 eV too low, and that of an oxide of Al and Ti 1.5 eV too high. So a change in the barrier for electrons between insulators was no better than predicting none.", "caveats": ["By our own rule, a cell is partly crystallised if its cations' strongest Bragg peak is over half a perfect crystal's. Glassy ones have 0.15 to 0.4 of it, and some lie between.", "The hybrid's gaps of these glasses can miss those of real films by about 2 eV either way. Silica's is 9.9 eV against a measured 8.9 (Afanas'ev and Stesmans, 2000), and MgO's barriers on GaN are 2.3 eV for holes and 0.1 for electrons, against a measured 1.2 and 2.8 (Supardan and colleagues, 2019)."], "quench_ps": 13.8, "partly_crystallised": false, "density_g_cm3": 2.462, "optical_permittivity_zz": 2.382, "gap_ev": {"r2scan": 4.505, "hse06": 5.521, "dielectric_dependent_pbe0": 7.849, "dielectric_dependent_pbe0_with_vibrations": 7.822}, "cations": {"Si": {"anions_around": 3.972, "median_bond_angstrom": 1.631}, "Y": {"anions_around": 5.0, "median_bond_angstrom": 2.242}}, "largest_force_left_ev_angstrom": 0.042, "structure_from_learned_potential": {"lattice_angstrom": [[11.985, 0.0, 0.0], [0.0, 11.985, 0.0], [0.0, 0.0, 11.985]], "sites_fractional": [["Si", 0.6775, 0.3525, 0.7042], ["O", 0.2456, 0.0858, 0.9627], ["O", 0.2018, 0.5969, 0.2354], ["O", 0.1553, 0.4037, 0.7194], ["O", 0.1602, 0.8189, 0.2649], ["O", 0.1237, 0.8078, 0.8257], ["Si", 0.3173, 0.5305, 0.2156], ["Si", 0.8374, 0.5546, 0.0888], ["O", 0.1239, 0.2013, 0.8117], ["Si", 0.7313, 0.6764, 0.3955], ["O", 0.5499, 0.6594, 0.099], ["O", 0.7942, 0.3025, 0.6387], ["Si", 0.3723, 0.1007, 0.9154], ["Y", 0.2745, 0.7131, 0.845], ["O", 0.5783, 0.9454, 0.548], ["O", 0.5063, 0.7604, 0.6186], ["O", 0.9059, 0.736, 0.6207], ["Y", 0.0111, 0.7185, 0.969], ["O", 0.7906, 0.9891, 0.094], ["O", 0.2805, 0.1421, 0.5787], ["Si", 0.3998, 0.6706, 0.4016], ["Si", 0.1527, 0.2961, 0.0678], ["O", 0.6397, 0.6529, 0.2977], ["O", 0.039, 0.6606, 0.3563], ["Si", 0.5374, 0.9723, 0.675], ["Si", 0.1994, 0.4901, 0.0158], ["O", 0.3268, 0.4047, 0.2661], ["N", 0.6896, 0.7837, 0.4732], ["O", 0.8756, 0.7556, 0.8458], ["O", 0.759, 0.4443, 0.0898], ["O", 0.0243, 0.3709, 0.537], ["O", 0.9004, 0.2561, 0.3989], ["O", 0.4426, 0.1892, 0.9872], ["O", 0.138, 0.5538, 0.5638], ["Si", 0.2411, 0.2241, 0.4793], ["Si", 0.1401, 0.4235, 0.5817], ["O", 0.7656, 0.1002, 0.5361], ["O", 0.8372, 0.7387, 0.3327], ["O", 0.6763, 0.0667, 0.9204], ["Si", 0.1658, 0.6968, 0.3215], ["Si", 0.3325, 0.2712, 0.2486], ["O", 0.606, 0.373, 0.594], ["Si", 0.5245, 0.1858, 0.0964], ["O", 0.3167, 0.2137, 0.3698], ["N", 0.3043, 0.6645, 0.6665], ["O", 0.6956, 0.4679, 0.7744], ["Si", 0.3061, 0.0666, 0.6867], ["Si", 0.5513, 0.5954, 0.2178], ["O", 0.071, 0.1999, 0.0193], ["O", 0.4287, 0.7702, 0.8977], ["Si", 0.5135, 0.8719, 0.8969], ["Si", 0.8332, 0.7224, 0.7291], ["Si", 0.12, 0.1165, 0.9241], ["Si", 0.4396, 0.6434, 0.6309], ["O", 0.8947, 0.1845, 0.1709], ["Si", 0.6341, 0.5877, 0.7799], ["N", 0.6204, 0.8569, 0.9965], ["O", 0.6174, 0.2816, 0.0842], ["Si", 0.886, 0.0437, 0.1787], ["Si", 0.8303, 0.1662, 0.6302], ["Si", 0.0932, 0.9307, 0.7818], ["O", 0.5777, 0.4622, 0.2083], ["Si", 0.2081, 0.6721, 0.5625], ["O", 0.9988, 0.9217, 0.6875], ["O", 0.3173, 0.5168, 0.0788], ["O", 0.1248, 0.8389, 0.046], ["O", 0.2411, 0.352, 0.5272], ["O", 0.1144, 0.194, 0.4419], ["O", 0.7162, 0.6684, 0.7041], ["N", 0.0011, 0.9763, 0.1933], ["N", 0.4201, 0.6082, 0.2743], ["O", 0.9502, 0.8978, 0.4786], ["O", 0.1646, 0.5945, 0.9406], ["O", 0.1156, 0.4223, 0.1049], ["O", 0.1169, 0.7717, 0.5777], ["O", 0.6531, 0.2642, 0.8049], ["Si", 0.6805, 0.1314, 0.804], ["O", 0.2016, 0.9937, 0.729], ["O", 0.5102, 0.5764, 0.7263], ["Y", 0.7857, 0.9469, 0.443], ["Y", 0.7312, 0.3872, 0.462], ["O", 0.0485, 0.0121, 0.8831], ["O", 0.9803, 0.749, 0.1625], ["O", 0.447, 0.5909, 0.5041], ["O", 0.8064, 0.1164, 0.7539], ["O", 0.7614, 0.5574, 0.4502], ["O", 0.4671, 0.7895, 0.4093], ["O", 0.8882, 0.5608, 0.2166], ["O", 0.2334, 0.2414, 0.1594], ["O", 0.4466, 0.218, 0.2025], ["O", 0.8063, 0.0707, 0.301], ["O", 0.5746, 0.8894, 0.7759], ["Si", 0.0715, 0.8618, 0.1667], ["Si", 0.9365, 0.6753, 0.2685], ["O", 0.3506, 0.1479, 0.7882], ["N", 0.2598, 0.6878, 0.4289], ["O", 0.4384, 0.9848, 0.9175], ["N", 0.7268, 0.3087, 0.2839], ["Si", 0.67, 0.99, 0.0339], ["O", 0.5802, 0.0622, 0.11], ["Si", 0.8269, 0.2115, 0.2868], ["Si", 0.1708, 0.3239, 0.8212], ["Si", 0.5606, 0.8141, 0.5065], ["Si", 0.9974, 0.8341, 0.5827], ["N", 0.2144, 0.3619, 0.9441], ["O", 0.403, 0.9782, 0.6633], ["O", 0.9622, 0.1722, 0.5979], ["O", 0.5887, 0.0899, 0.7136], ["Si", 0.0003, 0.2445, 0.4908], ["O", 0.7642, 0.6733, 0.0708], ["O", 0.9339, 0.5583, 0.9986], ["Si", 0.674, 0.3727, 0.1687], ["Si", 0.6452, 0.7122, 0.0184], ["O", 0.632, 0.6447, 0.9004]]}, "structure_after_r2scan": {"lattice_angstrom": [[12.166, 0.244, -0.254], [0.244, 11.657, 0.075], [-0.254, 0.075, 12.066]], "sites_fractional": [["Si", 0.6917, 0.3598, 0.7021], ["O", 0.2412, 0.0784, 0.9643], ["O", 0.1987, 0.5896, 0.2347], ["O", 0.1958, 0.3734, 0.7145], ["O", 0.1521, 0.8138, 0.2726], ["O", 0.1377, 0.7981, 0.83], ["Si", 0.3166, 0.5254, 0.2158], ["Si", 0.8318, 0.5553, 0.0941], ["O", 0.1102, 0.198, 0.8183], ["Si", 0.7239, 0.6834, 0.3922], ["O", 0.5409, 0.6725, 0.0939], ["O", 0.8002, 0.2992, 0.6356], ["Si", 0.361, 0.1092, 0.9242], ["Y", 0.2872, 0.696, 0.8423], ["O", 0.5545, 0.958, 0.5434], ["O", 0.5094, 0.7632, 0.6128], ["O", 0.9112, 0.7357, 0.623], ["Y", 0.0224, 0.7059, 0.9736], ["O", 0.7884, 0.9959, 0.0937], ["O", 0.2544, 0.1481, 0.582], ["Si", 0.3962, 0.6691, 0.4007], ["Si", 0.1591, 0.2844, 0.0649], ["O", 0.6331, 0.659, 0.2932], ["O", 0.0378, 0.6505, 0.3595], ["Si", 0.5331, 0.9882, 0.671], ["Si", 0.2106, 0.4731, 0.0084], ["O", 0.3295, 0.397, 0.2707], ["N", 0.6791, 0.797, 0.4638], ["O", 0.8929, 0.7588, 0.8457], ["O", 0.7517, 0.4468, 0.0899], ["O", 0.0306, 0.3629, 0.5546], ["O", 0.8947, 0.2649, 0.4032], ["O", 0.4281, 0.1981, 0.9964], ["O", 0.1413, 0.5492, 0.5811], ["Si", 0.2305, 0.2227, 0.4681], ["Si", 0.15, 0.4135, 0.5883], ["O", 0.7673, 0.0935, 0.5328], ["O", 0.8324, 0.74, 0.3354], ["O", 0.6763, 0.072, 0.9153], ["Si", 0.1608, 0.686, 0.3246], ["Si", 0.3347, 0.26, 0.2528], ["O", 0.6133, 0.3842, 0.5951], ["Si", 0.5197, 0.1894, 0.1007], ["O", 0.3128, 0.1972, 0.3706], ["N", 0.3173, 0.659, 0.6641], ["O", 0.7196, 0.4765, 0.7695], ["Si", 0.2898, 0.0765, 0.6907], ["Si", 0.5418, 0.6059, 0.2129], ["O", 0.0695, 0.1921, 0.0265], ["O", 0.4298, 0.7791, 0.8877], ["Si", 0.5126, 0.8805, 0.8877], ["Si", 0.8434, 0.7281, 0.7312], ["Si", 0.1112, 0.1109, 0.9274], ["Si", 0.4497, 0.6428, 0.6273], ["O", 0.8891, 0.1961, 0.1726], ["Si", 0.648, 0.5956, 0.7808], ["N", 0.6189, 0.8629, 0.9897], ["O", 0.6075, 0.2861, 0.0836], ["Si", 0.8818, 0.0516, 0.1789], ["Si", 0.8345, 0.1577, 0.6271], ["Si", 0.0987, 0.924, 0.7863], ["O", 0.568, 0.4699, 0.1978], ["Si", 0.2142, 0.6637, 0.5655], ["O", 0.0064, 0.9195, 0.688], ["O", 0.3207, 0.5093, 0.0805], ["O", 0.114, 0.8351, 0.0555], ["O", 0.2367, 0.3559, 0.5045], ["O", 0.1046, 0.1961, 0.4301], ["O", 0.7227, 0.6866, 0.7126], ["N", 0.9956, 0.9797, 0.1995], ["N", 0.4146, 0.6121, 0.2712], ["O", 0.9544, 0.8956, 0.4779], ["O", 0.171, 0.5811, 0.9319], ["O", 0.1247, 0.4165, 0.0959], ["O", 0.1232, 0.7683, 0.5804], ["O", 0.668, 0.2723, 0.8032], ["Si", 0.6877, 0.1345, 0.7984], ["O", 0.2037, 0.9916, 0.7387], ["O", 0.5263, 0.5785, 0.7256], ["Y", 0.7921, 0.9444, 0.4313], ["Y", 0.7261, 0.39, 0.4607], ["O", 0.0483, 0.0013, 0.886], ["O", 0.9733, 0.7467, 0.169], ["O", 0.4552, 0.5885, 0.502], ["O", 0.8095, 0.1068, 0.7498], ["O", 0.7569, 0.5629, 0.453], ["O", 0.4547, 0.7936, 0.4072], ["O", 0.8839, 0.5559, 0.2229], ["O", 0.2395, 0.2276, 0.1614], ["O", 0.452, 0.2108, 0.2121], ["O", 0.8057, 0.0784, 0.2982], ["O", 0.5716, 0.8979, 0.7701], ["Si", 0.0619, 0.8594, 0.1732], ["Si", 0.9317, 0.6722, 0.2735], ["O", 0.3172, 0.1774, 0.7962], ["N", 0.2581, 0.6742, 0.4315], ["O", 0.4384, 0.0005, 0.9033], ["N", 0.7197, 0.3164, 0.2835], ["Si", 0.6703, 0.9948, 0.0286], ["O", 0.5792, 0.0626, 0.1036], ["Si", 0.8251, 0.2214, 0.2872], ["Si", 0.2077, 0.2871, 0.8176], ["Si", 0.5513, 0.8241, 0.501], ["Si", 0.0033, 0.8307, 0.5845], ["N", 0.2272, 0.3397, 0.9452], ["O", 0.4013, 0.0077, 0.6752], ["O", 0.963, 0.1591, 0.5928], ["O", 0.5933, 0.103, 0.7059], ["Si", 0.9984, 0.2432, 0.4942], ["O", 0.7554, 0.6775, 0.0822], ["O", 0.9244, 0.5598, 0.0064], ["Si", 0.6664, 0.379, 0.1649], ["Si", 0.6403, 0.716, 0.0191], ["O", 0.6368, 0.6438, 0.9034]]}, "run_times": ["r²SCAN and HSE06 on the channel's crystal in our DFT code (4 atoms): 11 s on 16 vCPUs (Intel Xeon).", "melt, quench and vibrations of the glass with PET-MAD, 6 runs (114 atoms): 2,465 to 4,131 s each on 4 vCPUs (AMD EPYC).", "r²SCAN relaxation of the glass in our DFT code, 6 runs (114 atoms): 252 to 622 s each on 16 vCPUs (Intel Xeon).", "levels of the glass in our DFT code, once with HSE06 and twice with dielectric-dependent PBE0, 6 runs (114 atoms): 255 to 846 s each on 16 vCPUs (Intel Xeon).", "melt and quench of the insulator on the channel with PET-MAD, 10 runs (297 atoms): 1,230 to 1,761 s each on 16 vCPUs (AMD EPYC).", "r²SCAN relaxation of the stack in our DFT code, 10 runs (387 atoms): 544 to 1,233 s each on 16 vCPUs (Intel Xeon)."]}